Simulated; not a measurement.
{"formula": "Sr2MgMoO6", "space_group": "I4/m", "property": "point defect", "of": {"defect": "O vacancy", "site": ["O", "4e", 0, 0, 0.259]}, "method": {"name": "DD-RSH-CAM supercell at one k-point, with the atoms held where r²SCAN left them after a search in PBEsol, and corrected for its size", "program": "VASP 6.6.1, with our DFT code for the band gap and the permittivities, and pydefect 0.10.1 for the correction", "known_error": "Seven anion vacancies' levels were 0.2 eV from measured ones on average."}, "notes": ["The remaining notes are on the crystal's structure and ground state.", "A measured crystal that otherwise matches it is reported with a distortion to a lower symmetry, which the calculated one lacks.", "The gap in r²SCAN is typically 20 to 30% too narrow, by our tests."], "caution": "Some of these results are doubtful; see the notes after them.", "structure": {"cell": {"a": 5.559, "c": 7.96}, "sites": [["Sr", "4d", 0, 0.5, 0.25], ["Mg", "2a", 0, 0, 0], ["Mo", "2b", 0, 0, 0.5], ["O", "4e", 0, 0, 0.259], ["O", "8h", 0.2239, 0.2946, 0]], "relaxed_in": "r²SCAN", "starting_structure": "a calculated one from the Materials Project"}, "values": {"host_band_gap_eV": 4.64, "stable_charges": [2, 1, 0], "further_charges_may_be_stable": true, "transition_levels": [{"charges": "+2/+1", "above_valence_band_eV": 3.53, "below_conduction_band_eV": 1.11}, {"charges": "+1/0", "above_valence_band_eV": null, "below_conduction_band_eV": null}]}, "ground_state": {"method": "r²SCAN", "program": "our DFT code", "energy_above_hull_meV_per_atom": 0, "magnetic_order": "none"}, "notes_on_the_results": {"notes": ["Charges from +2 to 0 were calculated, in a supercell of 60 atoms whose images lie 9.6 Å apart. There, at one mean-value k-point, away from Γ, VASP relaxed seven defect structures with PBEsol, and then, with r²SCAN, the best at each charge that the defect held. A relaxation stops, often at its first step in the second functional, once it is predicted to gain under 4 meV more in the first or 8 meV in the second, and that gain is counted. One that runs out of steps may have up to 50 meV left. The size correction (after Kumagai and Oba) uses a static permittivity of 21 to 25 by axis. Of two sites it is on the one that is lowest at a charge of +2, by 0.04 eV in PBEsol. Its other charges were started only there, and on another site its levels may differ.", "VASP then ran DD-RSH-CAM on two of the defect's structures and on the perfect cell, with the atoms held. Those are the states that were stable in r²SCAN or might become so, and the hybrid hasn't tested any other charge. The valence-band top is the perfect cell's highest level, moved by r²SCAN's step from its k-point to the true top, and the gap of 4.6 eV is DD-RSH-CAM's by our DFT code. DD-RSH-CAM's share of exact exchange falls from 100% at short range to 23% at long range, which is the inverse of the crystal's electronic permittivity, and is half way between at 0.3 Å. Where a band edge is made of d levels whose shell isn't full, DD-RSH-CAM's gap can be far too wide: by 1 to 3 eV in the monoxides from MnO to NiO (Liu et al., 2020, J. Phys.: Condens. Matter 32, 015502). In our tests it is 0.7 eV too wide in TiO₂, whose shell is empty, and in LiCoO₂, whose cobalt has no moment, it is 6.5 eV where HSE06 gives 4.2.", "As the Fermi level rises through the gap, the defect's charge goes from +2 to +1, then 0. (+2/+1) lies 3.53 eV above the valence-band top and 1.11 eV below the conduction-band bottom. (+1/0) isn't settled: at a charge of 0, a further electron may well be held like the one before it, but this method can't show by how much. It isn't known whether the defect can turn negative.", "Counting from the valence-band top, the study from r²SCAN's energies, in HSE06's gap of 3.5 eV, has (+2/+1) at 2.61 eV; (+1/0) not settled. That puts (+2/+1) 0.93 eV below HSE06's conduction-band bottom. That study's energy at a charge of +1 isn't plain r²SCAN's, whose self-interaction tends to spread a carrier. The trapped electron's energy is taken from its orbital, as calculated in the same structure without that carrier.", "At a charge of +2, its nearest Mo (at first 1.92 Å away) moves about 0.15 Å outwards, and its nearest Mg (at first 2.06 Å away) moves about 0.15 Å outwards. At a charge of +1, with one unpaired electron and 83% of the atoms' spin on one Mo, its nearest Mo (at first 1.92 Å away) moves about 0.2 Å outwards, and its nearest Mg (at first 2.06 Å away) moves about 0.15 Å outwards.", "With self-interaction taken out, the study in r²SCAN traps an electron 0.93 eV from the conduction-band bottom, at a charge of +1. Methods can differ by half an eV or more on such a carrier, even on one structure."]}, "run_times": {"this_property": ["Our DFT code, r²SCAN DFPT permittivity and Born charges with their ground state (10 atoms, 5×5×5 k-mesh, further k-points of its own for the field's response): 8 s on 16 vCPUs (AMD EPYC).", "Our DFT code, RPA@r²SCAN dielectric matrix at one q-point with its ground state (10 atoms, 4 k-points, 1,104 empty bands, 150 eV screening cutoff): 11 s on 16 vCPUs (AMD EPYC).", "Our DFT code, DD-RSH-CAM single point (10 atoms, 4×4×4 k-mesh): 18 s on 16 vCPUs (AMD EPYC).", "Our DFT code, DD-RSH-CAM's screened stand-in single point with band energies (10 atoms, 4×4×4 k-mesh, bands at 3 k-points): 34 s on 16 vCPUs (AMD EPYC).", "Our DFT code, r²SCAN single point (10 atoms, 4×4×4 k-mesh): 7 s on 4 vCPUs (AMD EPYC).", "Our DFT code, HSE06 single point with band energies (10 atoms, 4×4×4 k-mesh, bands at 3 k-points): 27 s on 16 vCPUs (AMD EPYC).", "Our DFT code, r²SCAN single point with band energies (10 atoms, 6×6×6 k-mesh, bands at 4 k-points): 8 s on 4 vCPUs (AMD EPYC).", "Our DFT code, r²SCAN DFPT Γ-point phonons, permittivity and Born charges with their ground state (10 atoms, 5×5×5 k-mesh, further k-points of its own for the field's response): 13 s on 16 vCPUs (AMD EPYC).", "pydefect, finite-size charge corrections, 10 runs: 2 to 3 s each on 4 vCPUs (Intel Xeon), summing to 22 s.", "Its runs, timed or not, include those on the perfect crystal, and the semilocal search for the defect's structures."]}}